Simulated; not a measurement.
{"material": "amorphous TiO₂", "defect": "Mg in place of Ti", "method": "These results are calculated by density functional theory, in the hybrid HSE06 unless a key names another functional. The film is modelled by 6 periodic cells, with no surface, which were chosen from 8 for a low energy and a wide gap. First the learned potential PET-MAD-S 1.6 quenched them from the melt at about 50 K/ps, with springs to keep hot anions from pairing. r²SCAN then aged each by keeping whichever of over 100 local disturbances lowered it, and r²SCAN+rVV10 relaxed it to zero stress. Plain r²SCAN then relaxed its atoms once more. Each site is a random Ti atom of a cell. The film only relaxes about the defect, and isn't melted or annealed with it, so an impurity that was there during growth may be bonded otherwise. Our plane-wave PAW DFT code relaxed each charge at fixed volume and spin, first in r²SCAN (500 eV) from distorted starts and from the neighbouring charges' structures, and then in HSE06 (450 eV) from the best of those, at Γ. Spin–orbit coupling and zero-point motion are left out. Charged cells have Kumagai and Oba's correction, and vertical levels that of Gake et al., both in our own code, with the film's dielectric constants from perturbation theory in r²SCAN, at Γ in one to three of its cells.", "known_error": "In our tests, mostly on vacancies, H and main-group guests in oxides and nitrides, a site's thermodynamic level in HSE06 moved by 0.05 eV in VASP at the same structures (root mean square), by 0.2 in a cell four times as large, and by 0.2 with 60% more starts, which moved a mean of six sites by 0.1. Most hardly moved, and a few by 1 eV or more. Those starts moved HSE06's vertical levels by 0.4 eV, and formation energies in both HSE06 and r²SCAN by 0.2, apart from two sites in Si₃N₄. Where we compared them, HSE06's gaps of such cells lay from about 1.5 eV under measured ones (SiO₂ and AlN) to about 1 over (Nb₂O₅), so whether a level near an edge is in a real film's gap isn't settled.", "check_against_measurements": "In HSE06, eleven vertical levels in amorphous oxides were 0.9 eV from measured absorption, photoemission and detrapping energies (root mean square), which misses our bar of 0.6, though an absorption also has the attraction that these leave out. The error in a change was 1.2 eV, against 2.1 for predicting none. HSE06's thermodynamic levels in two silicate glasses failed against redox potentials in melts: under 80% of pairs were in order, and changes were worse than predicting none. A melt compensates each charge and these cells don't, and the errors follow the defect's charge, by about 1 eV for each unit.", "definitions": "A level is the Fermi level at which two relaxed charges are equal in energy, whatever barrier lies between them. A vertical level keeps the atoms of its first charge, and has no attraction between electron and hole. Each method's edges are its own highest filled and lowest empty levels of the same cell with nothing added. They can be tail states, and they and the film's own traps can lie on the miscoordinated atoms that a fast quench leaves. U is the level at which a charge gains an electron less that at which it loses one. It is given only at sites where every carrier is on or beside the defect, and the spin on the Mg changes in both steps with no bond between anions made or broken, so its mean needn't be the difference of the mean levels. A carrier counts as spread if under about half of it lies in a sphere of 15 atoms' volume. So small a cell can't hold a shallow, hydrogen-like state. A state with no unpaired electron is spin-restricted. Each method has its own state of each charge, which is the lowest that it found, except that one with a spread carrier has to be 0.7 eV lower to count, and one with a carrier trapped elsewhere 0.5 eV. Charges that weren't tried can be lower, as the film itself can trap further carriers. A bond is any contact within 0.45 Å of the covalent radii's sum that no third atom bridges at over 80°. Formation energies have the Fermi level at the method's own valence edge, and exchange atoms with hcp Mg and ω-Ti. They leave out what the glass itself gained, where undoing the defect shows a gain. If the Mg held all the change, its formal valence would be the charge plus 4. An atom's spin or share is that in its Voronoi cell.", "charges_tried": ["0", "−1", "−2"], "site": "4 of 6", "place_angstrom": [6.67, 10.25, 0.93], "bonds_of_the_Ti_that_was_there_in_r2scan": "O at 1.80, O at 1.82, O at 1.86, O at 1.88, O at 2.19 Å", "the_host_cells_atoms_by_number_of_bonds_in_r2scan": {"O": {"2": 16, "3": 46, "4": 10}, "Ti": {"4": 2, "5": 7, "6": 22, "7": 5}}, "structure_before_relaxing_made_from_the_r2scan_host": {"lattice_angstrom": [[10.589, 0.21, 0.247], [0.209, 10.843, 0.093], [0.248, 0.098, 10.787]], "positions_angstrom": {"O1": [4.36, 4.48, 0.69], "O2": [4.4, 3.55, 3.91], "O3": [6.6, 5.68, 9.8], "O4": [8.26, 1.69, 6.59], "O5": [0.23, 1.23, 9.55], "O6": [7.53, 3.65, 0.26], "O7": [5.27, 7.75, 9.95], "O8": [6.3, 8.4, 4.4], "O9": [2.71, 1.0, 9.96], "O10": [9.65, 1.86, 1.42], "O11": [5.15, 6.38, 3.42], "O12": [9.17, 4.1, 5.79], "O13": [9.73, 1.47, 4.36], "O14": [2.16, 7.64, 7.29], "O15": [6.7, 1.44, 4.33], "O16": [5.92, 8.26, 1.43], "O17": [1.65, 4.91, 0.65], "O18": [1.21, 3.0, 5.16], "O19": [9.97, 8.36, 7.82], "O20": [5.02, 11.01, 8.32], "O21": [1.53, 2.36, 2.55], "O22": [9.52, 4.67, 0.93], "O23": [6.15, 6.33, 6.13], "O24": [5.36, 10.74, 5.59], "O25": [3.48, 8.51, 4.7], "O26": [8.58, 3.46, 3.26], "O27": [1.55, 10.95, 1.4], "O28": [8.72, 2.81, 9.04], "O29": [8.7, 8.13, 2.75], "O30": [2.65, 4.91, 3.05], "O31": [4.94, 8.17, 7.07], "O32": [1.84, 6.01, 9.26], "O33": [10.25, 10.26, 3.14], "O34": [4.23, 5.68, 8.46], "O35": [10.91, 2.48, 7.53], "O36": [5.1, 2.55, 6.89], "O37": [10.17, 9.68, 0.49], "O38": [9.34, 7.13, 9.93], "O39": [0.26, 6.91, 0.8], "O40": [6.67, 3.71, 5.25], "O41": [6.74, 1.2, 0.63], "O42": [2.88, 9.31, 10.65], "O43": [2.73, 1.71, 7.47], "O44": [11.11, 8.79, 5.41], "O45": [5.82, 2.89, 9.52], "O46": [7.45, 5.16, 7.65], "O47": [3.3, 1.69, 4.91], "O48": [8.9, 10.67, 8.82], "O49": [8.42, 9.99, 5.31], "O50": [7.3, 6.3, 1.31], "O51": [4.2, 1.84, 1.37], "O52": [4.95, 10.31, 0.23], "O53": [2.67, 10.22, 6.71], "O54": [0.58, 3.67, 9.79], "O55": [10.02, 5.3, 8.28], "O56": [1.89, 4.13, 7.5], "O57": [6.98, 10.3, 2.7], "O58": [10.8, 6.26, 3.55], "O59": [3.26, 3.32, 9.47], "O60": [7.68, 5.84, 3.73], "O61": [0.97, 5.72, 5.89], "O62": [1.43, 8.18, 2.59], "O63": [10.82, 11.07, 6.74], "O64": [1.62, 10.93, 4.31], "O65": [6.15, 3.85, 2.23], "O66": [8.93, 6.74, 6.02], "O67": [0.88, 9.55, 8.85], "O68": [3.35, 6.85, 1.35], "O69": [7.35, 7.69, 8.48], "O70": [3.64, 5.91, 5.79], "O71": [7.95, 9.17, 10.67], "O72": [3.68, 9.83, 2.31], "Ti73": [4.72, 7.19, 5.14], "Ti74": [4.5, 4.93, 2.55], "Ti75": [3.33, 4.97, 10.17], "Ti76": [9.33, 1.34, 7.91], "Ti77": [10.54, 7.0, 5.12], "Ti78": [0.19, 1.1, 2.45], "Ti79": [3.29, 0.39, 0.86], "Ti80": [7.06, 7.41, 10.6], "Ti81": [7.59, 5.26, 5.56], "Ti82": [10.26, 8.7, 2.05], "Ti83": [9.67, 3.01, 10.75], "Ti84": [5.87, 6.61, 8.03], "Ti85": [2.47, 3.14, 3.86], "Ti86": [4.48, 9.92, 6.96], "Ti87": [1.69, 1.22, 5.97], "Ti88": [2.62, 5.83, 7.33], "Ti89": [1.63, 6.22, 1.99], "Ti90": [8.24, 2.57, 4.84], "Ti91": [4.11, 8.37, 0.59], "Ti92": [1.15, 9.03, 7.07], "Ti93": [7.24, 4.03, 9.18], "Ti94": [2.43, 9.41, 3.56], "Ti95": [5.74, 2.72, 0.76], "Ti96": [8.95, 6.79, 8.0], "Ti97": [1.48, 10.5, 10.35], "Ti98": [6.82, 10.24, 4.49], "Ti99": [10.8, 4.31, 6.84], "Ti100": [9.6, 9.2, 9.55], "Ti101": [10.9, 5.87, 10.48], "Ti102": [1.59, 2.42, 8.87], "Ti103": [5.2, 2.29, 5.07], "Ti104": [4.44, 1.93, 8.4], "Ti105": [7.01, 7.44, 2.92], "Ti106": [10.11, 10.49, 5.02], "Ti107": [7.96, 4.62, 2.05], "Mg108": [6.67, 10.25, 0.93]}}, "gap_in_hse06_ev": 4.23, "gap_in_r2scan_ev": 2.96, "levels": [{"charges": "0/−1", "above_valence_edge_in_hse06_ev": 2.43, "below_conduction_edge_in_hse06_ev": 1.81, "above_valence_edge_in_r2scan_ev": 1.61, "notes_on_hse06": ["Here the spin changes on the atoms beside the Mg, and hardly on the Mg itself."]}, {"charges": "−1/−2", "above_valence_edge_in_hse06_ev": 1.22, "below_conduction_edge_in_hse06_ev": 3.01, "above_valence_edge_in_r2scan_ev": 0.44, "notes_on_hse06": ["Here the spin changes on the atoms beside the Mg, and hardly on the Mg itself."]}, {"charges": "0/−2", "above_valence_edge_in_hse06_ev": 1.83, "below_conduction_edge_in_hse06_ev": 2.41, "above_valence_edge_in_r2scan_ev": 1.02}], "vertical_levels": [{"from_charge": "−1", "to_charge": "−2", "above_valence_edge_in_hse06_ev": 3.02, "below_conduction_edge_in_hse06_ev": 1.22}], "states_in_hse06": [{"charge": "0", "unpaired_electrons": 0, "carriers": "on or beside the defect", "lowest_of_the_charges_tried_at_fermi_levels": "below 1.83 eV", "formation_energy_in_r2scan_ev": 4.66, "bonds_of_the_added_Mg": "O at 1.96, O at 1.98, O at 1.98, O at 2.06 Å", "new_bonds_between_anions": ["O6–O41 at 1.41 Å"], "other_minima": [{"uncorrected_energy_over_this_in_hse06_ev": 0.26, "unpaired_electrons": 0}, {"uncorrected_energy_over_this_in_hse06_ev": 0.6, "unpaired_electrons": 0}], "unpaired_electrons_tried_in_either_method": [0, 2], "starts": {"HSE06": 3, "r²SCAN": 23}, "largest_force_ev_per_angstrom": 0.029, "relaxed_positions_of_atoms_that_moved_over_0.15_angstrom": {"O1": [4.27, 4.5, 0.53], "O2": [4.4, 3.42, 3.63], "O3": [7.21, 5.2, 10.19], "O5": [0.29, 1.14, 9.67], "O6": [7.57, 2.69, 0.68], "O7": [5.46, 7.45, 9.86], "O10": [9.82, 1.72, 1.51], "O11": [4.97, 6.36, 3.48], "O12": [9.0, 4.13, 5.71], "O15": [6.69, 1.37, 4.15], "O16": [5.95, 7.82, 1.39], "O22": [9.31, 4.46, 0.78], "O23": [5.95, 6.38, 6.03], "O27": [1.71, 10.81, 1.55], "O28": [8.74, 2.59, 9.17], "O29": [9.12, 7.94, 3.42], "O32": [1.7, 5.94, 9.27], "O34": [4.1, 5.75, 8.43], "O36": [5.09, 2.54, 6.73], "O37": [10.26, 9.54, 0.57], "O38": [9.59, 7.0, 9.87], "O39": [0.15, 6.76, 1.07], "O40": [6.59, 3.64, 5.06], "O41": [6.82, 1.52, 0.95], "O42": [3.02, 9.21, 10.77], "O44": [10.96, 8.8, 5.47], "O45": [5.94, 2.89, 9.41], "O46": [6.8, 4.9, 7.53], "O50": [7.91, 6.56, 1.44], "O51": [4.3, 1.84, 0.99], "O52": [5.08, 10.05, 0.31], "O55": [9.41, 4.9, 8.19], "O56": [1.75, 4.22, 7.39], "O57": [7.32, 9.71, 2.65], "O58": [11.08, 6.22, 3.86], "O61": [0.37, 5.97, 6.36], "O65": [6.15, 4.25, 1.98], "O66": [8.62, 6.74, 6.05], "O69": [7.45, 7.22, 8.48], "O70": [3.37, 6.03, 5.75], "O71": [8.04, 8.92, 10.59], "O72": [3.93, 10.25, 2.6], "Ti73": [4.57, 7.23, 5.03], "Ti74": [4.43, 5.04, 2.43], "Ti75": [3.2, 4.94, 10.05], "Ti77": [10.18, 7.15, 5.02], "Ti78": [0.33, 1.03, 2.54], "Ti79": [3.5, 0.26, 0.82], "Ti80": [7.36, 7.21, 10.61], "Ti81": [7.4, 5.27, 5.52], "Ti82": [10.34, 8.68, 2.21], "Ti83": [9.78, 2.77, 10.8], "Ti84": [5.72, 6.68, 7.9], "Ti88": [2.45, 5.93, 7.29], "Ti91": [4.37, 8.18, 0.43], "Ti93": [7.51, 4.05, 8.9], "Ti94": [2.52, 9.61, 3.46], "Ti95": [5.63, 3.01, 0.5], "Ti96": [9.2, 6.73, 7.92], "Ti97": [1.62, 10.36, 10.45], "Ti101": [10.89, 5.75, 10.72], "Ti103": [5.21, 2.26, 4.9], "Ti104": [4.52, 2.02, 8.27], "Ti105": [7.18, 7.72, 2.91], "Mg108": [6.95, 10.32, 0.8]}}, {"charge": "−1", "unpaired_electrons": 1, "carriers": "on or beside the defect", "formation_energy_in_r2scan_ev": 6.27, "correction_included_in_hse06_ev": 0.13, "bonds_of_the_added_Mg": "O at 1.94, O at 1.96, O at 1.98, O at 1.99, O at 2.15 Å", "atoms_with_most_spin": [{"atom": "O57", "spin": 0.84, "from_the_added_atom_angstrom": 2.0, "bonds": "Ti at 1.85, Mg at 1.98 Å"}], "other_minima": [{"uncorrected_energy_over_this_in_hse06_ev": -0.18, "unpaired_electrons": 1, "carriers": "some trapped elsewhere in the film"}, {"uncorrected_energy_over_this_in_hse06_ev": 0.08, "unpaired_electrons": 1}, {"uncorrected_energy_over_this_in_hse06_ev": 0.33, "unpaired_electrons": 1, "carriers": "some trapped elsewhere in the film"}], "unpaired_electrons_tried_in_either_method": [1], "starts": {"HSE06": 5, "r²SCAN": 14}, "largest_force_ev_per_angstrom": 0.013, "relaxed_positions_of_atoms_that_moved_over_0.15_angstrom": {"O1": [4.3, 4.71, 0.69], "O24": [5.37, 10.61, 5.74], "O38": [9.66, 7.07, 9.81], "O41": [6.85, 1.22, 0.87], "O46": [7.16, 4.88, 7.54], "O55": [9.79, 5.15, 8.07], "O57": [6.68, 10.34, 2.84], "O68": [3.31, 7.02, 1.53], "O69": [7.38, 7.5, 8.45], "O71": [7.98, 8.94, 10.56], "Ti84": [5.89, 6.44, 7.96], "Ti95": [5.87, 2.57, 0.78], "Ti98": [6.8, 10.2, 4.68], "Ti101": [10.97, 5.88, 10.64]}}, {"charge": "−2", "unpaired_electrons": 0, "lowest_of_the_charges_tried_at_fermi_levels": "above 1.83 eV", "formation_energy_in_r2scan_ev": 6.71, "correction_included_in_hse06_ev": 0.29, "bonds_of_the_added_Mg": "O at 1.93, O at 1.95, O at 1.97, O at 2.00, O at 2.22 Å", "unpaired_electrons_tried_in_either_method": [0, 2], "starts": {"HSE06": 2, "r²SCAN": 13}, "largest_force_ev_per_angstrom": 0.024, "relaxed_positions_of_atoms_that_moved_over_0.15_angstrom": {"O1": [4.31, 4.68, 0.72], "O8": [6.35, 8.29, 4.53], "O29": [8.9, 7.99, 2.91], "O38": [9.7, 7.08, 9.81], "O41": [6.82, 1.21, 0.94], "O45": [5.83, 2.73, 9.57], "O46": [7.13, 4.83, 7.6], "O55": [9.76, 5.15, 8.09], "O57": [7.13, 9.8, 2.79], "O58": [10.92, 6.18, 3.65], "O61": [0.86, 5.82, 6.0], "O68": [3.26, 7.03, 1.42], "O69": [7.41, 7.47, 8.46], "O71": [7.99, 8.93, 10.6], "Ti84": [5.88, 6.43, 8.01], "Ti95": [5.87, 2.57, 0.8], "Ti101": [10.98, 5.89, 10.64], "Ti105": [7.02, 7.68, 2.89]}}]}